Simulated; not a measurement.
{"formula": "C5H6AgN3O2", "space_group": "Fdd2", "property": "orbital make-up of the electronic states", "method": {"name": "r²SCAN+rVV10, with Löwdin's projections of the states", "program": "our DFT code", "known_error": "In our tests on 61 crystals, our DFT code and VASP agreed within 0.05 eV on a centre and 1 point on a share nine times in ten, but another choice of orbitals often changes a share by 10 to 60% of itself, and typically moves a centre by 0.1 eV, or by 0.3 for an early metal's d and 0.7 for a metal's p."}, "notes": ["Our DFT code projects the states on free atoms' orbitals, made orthogonal by Löwdin's method, and our own script averages over energy, so counts and shares are approximate.", "A shell's centre is the mean energy of the middle 80% of its filled states, over all its element's atoms, and its marks are the means around their 10% and 90% points. Its count includes its share of the bonds, so a formally empty shell has one too.", "What a shell has below the lowest energy that is counted, as in the 2s bands of N, O and F, is left out, so its count can be short.", "Energies are from the valence-band top, and states are counted down to −12 eV. A shell may have gaps between its marks, so its centre is a mean and needn't be a level. Weight in a distant band can pull a mark far out, and the centre too.", "The shares of the highest filled and the lowest empty state are means over any states that are degenerate with them. Those within 0.3 eV can differ, since a flatter band nearby can outweigh that state.", "The rest of the states lies in shells that aren't named, such as most elements' outer s, or in no orbital, as between the atoms. Most metals' empty p shells aren't projected on, so their neighbours' counts and shares take in part of that weight.", "The remaining notes are on the crystal's structure and ground state.", "r²SCAN+rVV10 puts Cu's and Ag's filled d levels too high, so such a compound's gap is typically 0.6 to 1.1 eV too narrow, and can close."], "values": {"filled_shells": {"Ag 4d": {"electrons_per_atom": 9.8, "centre_eV": -2.63, "lower_mark_eV": -4.4, "upper_mark_eV": -1.6}, "C 2p": {"electrons_per_atom": 2.5, "centre_eV": -5.86, "lower_mark_eV": -9.3, "upper_mark_eV": -2.7}, "O 2p": {"electrons_per_atom": 4.5, "centre_eV": -3.97, "lower_mark_eV": -7.9, "upper_mark_eV": -0.6}, "N 2p": {"electrons_per_atom": 3.1, "centre_eV": -5.57, "lower_mark_eV": -8.2, "upper_mark_eV": -1.3}, "H 1s": {"electrons_per_atom": 0.6, "centre_eV": -5.67, "lower_mark_eV": -8.9, "upper_mark_eV": -3.2}}, "shares_within_0.3_eV_of_the_valence_band_top_percent": {"O 2p": 47, "Ag 4d": 17, "N 2p": 16, "C 2p": 4, "H 1s": 1, "the rest": 16}, "shares_within_0.3_eV_of_the_conduction_band_bottom_percent": {"N 2p": 49, "O 2p": 26, "C 2p": 18, "Ag 4d": 2, "H 1s": 1, "the rest": 5}, "shares_of_the_highest_filled_state_percent": {"O 2p": 39, "Ag 4d": 22, "N 2p": 19, "C 2p": 3, "H 1s": 1, "the rest": 15}, "shares_of_the_lowest_empty_state_percent": {"N 2p": 50, "O 2p": 23, "C 2p": 17, "Ag 4d": 1, "H 1s": 1, "the rest": 7}}, "structure": {"cell": {"a": 28.34, "b": 29.376, "c": 3.558}, "sites": [["Ag", "16b", 0.0045, 0.1263, -0.0015], ["C", "16b", 0.0633, 0.2353, 0.1324], ["C", "16b", 0.0665, 0.3131, 0.9343], ["C", "16b", 0.0926, 0.3548, 0.8315], ["C", "16b", 0.1122, 0.0149, 0.6066], ["C", "16b", 0.1113, 0.1132, 0.7018], ["O", "16b", 0.0227, 0.3151, 0.9764], ["O", "16b", 0.0875, 0.4251, 0.5844], ["N", "16b", 0.0679, 0.388, 0.6582], ["N", "16b", 0.0736, 0.1197, 0.8148], ["N", "16b", 0.0901, 0.274, 0.9911], ["H", "16b", 0.0375, 0.2468, 0.3375], ["H", "16b", 0.0441, 0.2183, 0.9051], ["H", "16b", 0.0877, 0.211, 0.2582], ["H", "16b", 0.0865, 0.0151, 0.8348], ["H", "16b", 0.1021, 0.0398, 0.3959], ["H", "16b", 0.1116, 0.4811, -0.0203]], "relaxed_in": "r²SCAN+rVV10", "starting_structure": "a measured one from the Crystallography Open Database"}, "ground_state": {"method": "r²SCAN+rVV10", "program": "our DFT code", "energy_above_hull_meV_per_atom": 398, "magnetic_order": "none"}, "notes_on_the_results": {"notes": ["The remaining notes are on the crystal's structure and ground state.", "Its volume ends 5% smaller than in the measured structure from which it began. The calculation leaves out thermal and zero-point expansion."]}, "run_times": {"this_property": ["Our DFT code, r²SCAN+rVV10 single point with density of states (68 atoms, 7×7×7 k-mesh, 16×16×16 k-mesh for the density of states): 32 min on 16 vCPUs (AMD EPYC)."]}}